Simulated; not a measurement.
{"formula": "LuSeBr", "space_group": "Pmmn", "property": "effective masses", "method": {"name": "r²SCAN+rVV10 without spin–orbit coupling or phonons, as the bare bands' conductivity masses, averaged over each edge's carriers at 300 K", "program": "The DFT code and BoltzTraP2 26.3.1", "known_error": "In our tests against HSE06 with spin–orbit coupling, r²SCAN's mean masses were 8% off for the electrons of 12 semiconductors and 13% off for the holes of nine, which were mostly too light."}, "notes": ["The layers lie in the ab plane.", "A carrier's mass is the harmonic mean over directions.", "The distance to the next band is the least at one k-point, among the states within 0.1 eV of the edge.", "Values are capped at 50 mₑ. A heavier mass is only rough, and the interpolation's noise can make it far too light.", "The remaining notes are on the crystal's structure and ground state.", "The gap in r²SCAN+rVV10 is typically 20 to 30% too narrow, by our tests."], "values": {"electron_mass_mₑ": 0.74, "electron_masses_by_direction_mₑ": {"along a": 0.46, "along c": 1.0, "along b": 1.1}, "electron_mass_within_layers_mₑ": 0.66, "electron_density_of_states_mass_mₑ": 1.1, "effective_density_of_conduction_states_at_300_K_per_cm3": 2.8e+19, "conduction_bottom_at": "Γ", "distance_to_the_next_conduction_band_eV": 0.0, "hole_mass_mₑ": 0.68, "hole_masses_by_direction_mₑ": {"along a": 0.34, "along b": 0.69, "along c": "over 50"}, "hole_mass_within_layers_mₑ": 0.45, "hole_density_of_states_mass_mₑ": 1.6, "effective_density_of_valence_states_at_300_K_per_cm3": 4.8e+19, "valence_top_at": "Γ", "distance_to_the_next_valence_band_eV": 0.11}, "structure": {"origin_choice": 2, "cell": {"a": 3.986, "b": 5.524, "c": 7.901}, "sites": [["Lu", "2a", 0.25, 0.25, 0.1399], ["Se", "2b", 0.25, 0.75, 0.109], ["Br", "2b", 0.25, 0.75, 0.6207]], "relaxed_in": "r²SCAN+rVV10", "starting_structure": "a calculated one from the Alexandria database"}, "ground_state": {"method": "r²SCAN+rVV10", "program": "dft", "energy_above_hull_meV_per_atom": 0, "magnetic_order": "none"}, "notes_on_the_results": {"notes": ["Holes, whose edge lies at Γ: 0.34 mₑ along a, 0.69 along b and 160 along c, with a harmonic mean of 0.68. Within the layers the mass runs from 0.34 mₑ along a to 0.69 along b, with a harmonic mean of 0.45. Their density-of-states mass, with all bands and valleys, is 1.55 mₑ. At the edge's own wavevector, the next band lies 0.17 eV lower. Among the states within 0.1 eV of the edge, that vertical distance falls to about 0.11 eV."]}, "run_times": {"this_property": ["r²SCAN+rVV10 single point with band energies (6 atoms, 48 k-points, bands at 69 k-points): 11 s on 4 vCPUs (Intel Xeon).", "r²SCAN+rVV10 single point with band energies, 5 runs (6 atoms, 48 k-points): from 6 s (bands at 261 k-points) to 9 s (bands at 320 k-points) on 16 vCPUs, summing to 36 s.", "BoltzTraP2, band interpolation and Boltzmann transport (6 atoms, 5 bands, 794 irreducible k-points): 42 s on 4 vCPUs (Intel Xeon).", "Together these used 13 vCPU-minutes."]}}